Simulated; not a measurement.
{"material": "GaN with Ca on 12.5% of the cation sites and Sn on 12.5% of the cation sites, stress-free", "series": ["GaN with 6 Ca on cation sites and 6 X on cation sites, in a cell of 48 formula units, stress-free: the element X changes", "GaN with 6 X on cation sites and 6 Sn on cation sites, in a cell of 48 formula units, stress-free: the element X changes", "GaN with n Ca on cation sites and n Sn on cation sites, in a cell of 48 formula units, stress-free: the number n changes"], "method": "Plane-wave PAW DFT in our DFT code, with static nuclei, in a neutral periodic cell of 48 formula units, Ga36Ca6Sn6N48. Structures were searched with the learned potential PET-MAD, which also proposed the steps, and relaxed on r²SCAN+rVV10's forces at the k-point (¼, ¼, ¼). Values in r²SCAN, PBEsol and LDA are each relaxed again in that functional, on its own lattice, and HSE06's are single points on the r²SCAN+rVV10 structures. Energies, gaps and charges are taken on four k-points that include Γ, after a search for lower electronic states, which also tries spin in the main method, and in the others if the gap is narrow. A gap is between the last filled and the first empty level there, a defect's included. The smooth cutoff is centred at 570 eV, or 510 eV in HSE06. The cell's size and c/a are free, and it keeps its hexagonal shape. The cations are in one fixed quasi-random arrangement. Coordinations are Hoppe's effective ones, with their weighted bond lengths. The dopants' and vacancies' sites aren't searched again in the reversed state, so it can differ in energy. Uniform reversal is a climbing elastic band on which the columns of atoms along c are held in step. The atoms are otherwise free. A barrier is its top over the starting state. That top wasn't tested for a second unstable direction, so a lower way may lie beside it. The polarisation is half the charge that a reversal moves along c, by Berry phases. Those phases, and the images' and the reversed state's energies, are at (¼, ¼, ¼). The steepest slope is the field along c at which the band's own path would run downhill throughout. Nothing is relaxed in a field, so it only estimates the intrinsic coercive field. Real films switch by nuclei and moving walls, at lower fields. The free path holds no atoms, and its barrier depends on the cell's size. It was searched with PET-MAD, on which its way between the saddles rests. The other methods have only the saddle that is highest in the main one.", "known_errors": ["The checks against measurements give mean differences, for r²SCAN+rVV10 unless another method is named. Our marks were set beforehand. A value's is in brackets, and changes between compositions or stresses have to be within 50% of their size, with 80% going the right way.", "The polarisation, against the remanent one of AlScN, AlBN, AlYN, AlGdN, GaScN and ZnMgO films: 7% off on 15 values (mark 10%); the changes are 37% off; 6 of 6 go the right way. This met our marks.", "The steepest slope of a uniform reversal's energy against its polarisation, in stress-free cells, against alloy films' coercive fields: 4.0 times as large on 9 values (mark 50%). This missed our marks. In clamped AlScN it's 6 times. Films switch by nuclei and moving walls.", "That slope's relative changes, against those of coercive fields: the changes are 39% off; 12 of 14 go the right way. This met our marks.", "Barriers have no measured values. Other dopants weren't checked, nor the effects of vacancies.", "VASP's r²SCAN+rVV10 differs by 1% on 6 barriers (of 228 meV per formula unit on average).", "In undoped crystals, on 24 barriers (of 409 meV per formula unit on average), the differences from the RPA are 3% for r²SCAN+rVV10, 4% for r²SCAN, 8% for PBEsol, 4% for LDA and 2% for HSE06.", "The free path is searched twice, the second time harder, and the lower sound one is kept. ", "Our DFT code warns that the Berry phases' mesh is coarse, but 2×2×4 k-points changed 7 polarisations by 0.2% at most.", "Another quasi-random arrangement of the dopants changed 12 uniform barriers by 4% on average, and 19 meV per formula unit at most."], "starting_state": {"r²SCAN+rVV10": {"a_A": 3.295, "c_A": 5.298, "c_over_a": 1.608, "mean_u": 0.3804, "least_and_most_buckling_of_a_column_A": [0.34, 0.77], "volume_per_cation_site_A3": 24.91, "by_element": {"Ga": {"coordination": 3.9, "bond_A": 1.955, "bader_charge_e": 1.65}, "Sn": {"coordination": 4.0, "bond_A": 2.064, "bader_charge_e": 2.01}, "Ca": {"coordination": 4.0, "bond_A": 2.265, "bader_charge_e": 1.45}, "N": {"coordination": 3.7, "bond_A": 1.98, "bader_charge_e": -1.67}}}, "gap_eV": {"r²SCAN+rVV10": 0.83, "HSE06": 1.65}}, "uniform_reversal": {"by the layered hexagonal structure": {"motion": "Each buckled layer flattens, and buckles the other way.", "barrier_meV_per_formula_unit": {"r²SCAN+rVV10": 345.4, "r²SCAN": 354.7, "PBEsol": 325.9, "LDA": 334.2, "HSE06": 356.4}, "polarisation_uC_per_cm2": {"r²SCAN+rVV10": 122.4, "r²SCAN": 121.8, "PBEsol": 122.2, "LDA": 124.6}, "steepest_slope_as_a_field_there_and_back_MV_per_cm": {"r²SCAN+rVV10": [31.7, 31.1], "r²SCAN": [32.7, 31.6], "PBEsol": [30.2, 29.6], "LDA": [31.0, 30.4]}, "reversed_state's_energy_meV_per_formula_unit": {"r²SCAN+rVV10": -3.1, "r²SCAN": -2.6, "PBEsol": -2.4, "LDA": -3.0}, "r²SCAN+rVV10": {"anions'_mean_travel_against_the_cations_A": 1.267, "effective_charge_of_an_anion_over_that_travel_e": -3.0, "images": {"charge_switched_uC_per_cm2": [0.0, 5.7, 15.1, 30.6, 54.5, 85.7, 120.7, 156.7, 189.0, 213.5, 229.1, 238.8, 244.7], "energy_meV_per_formula_unit": [0.0, 16.0, 62.4, 134.7, 226.4, 311.2, 346.0, 309.8, 222.7, 130.9, 59.5, 13.2, -3.1], "largest_force_left_eV_per_A": 0.05}}, "top": {"r²SCAN+rVV10": {"a_A": 3.44, "c_A": 4.702, "c_over_a": 1.367, "mean_u": 0.4988, "least_and_most_buckling_of_a_column_A": [0.0, 0.02], "volume_per_cation_site_A3": 24.1, "by_element": {"Ga": {"coordination": 3.6, "bond_A": 1.969, "bader_charge_e": 1.67}, "Sn": {"coordination": 4.6, "bond_A": 2.109, "bader_charge_e": 2.11}, "Ca": {"coordination": 4.7, "bond_A": 2.281, "bader_charge_e": 1.43}, "N": {"coordination": 3.6, "bond_A": 2.004, "bader_charge_e": -1.69}}}, "gap_eV": {"r²SCAN+rVV10": 0.94, "HSE06": 1.74}}}}, "lowest_free_path_found": {"search": "PET-MAD relaxed 10 paths, towards 1 reversed state. The one that was kept, by its r²SCAN+rVV10 top, began as the route by the layered hexagonal structure, taken by single columns. It has 19 high summits in PET-MAD, of which r²SCAN+rVV10 refined 2.", "barrier_meV_per_formula_unit": {"r²SCAN+rVV10": 83.1, "r²SCAN": 79.6, "PBEsol": 77.4, "LDA": 81.8, "HSE06": 78.7}, "r²SCAN+rVV10": {"barrier_eV_per_cell": 3.99, "barrier_over_the_lowest_uniform_one": 0.24, "columns_at_the_top": {"under a fifth of the way": 9, "on their way": 2, "over four fifths of the way": 13}}, "top": {"r²SCAN+rVV10": {"a_A": 3.311, "c_A": 5.321, "c_over_a": 1.607, "mean_u": 0.5193, "least_and_most_buckling_of_a_column_A": [-0.72, 0.78], "volume_per_cation_site_A3": 25.26, "by_element": {"Ga": {"coordination": 3.9, "bond_A": 1.952, "bader_charge_e": 1.65}, "Sn": {"coordination": 4.0, "bond_A": 2.078, "bader_charge_e": 2.01}, "Ca": {"coordination": 3.9, "bond_A": 2.27, "bader_charge_e": 1.45}, "N": {"coordination": 3.6, "bond_A": 1.978, "bader_charge_e": -1.67}}}, "gap_eV": {"r²SCAN+rVV10": 0.88, "HSE06": 1.68}}}, "changes": {"from": "GaN, stress-free", "the barrier to uniform reversal by the layered hexagonal structure, in meV per formula unit": {"r²SCAN+rVV10": -144.8, "r²SCAN": -140.7, "PBEsol": -142.2, "LDA": -152.8, "HSE06": -133.3, "methods_agree_on_the_sign": "yes"}, "the barrier on the lowest free path found, in meV per formula unit": {"r²SCAN+rVV10": -43.1, "r²SCAN": -40.4, "PBEsol": -41.1, "LDA": -44.8, "HSE06": -37.7, "methods_agree_on_the_sign": "yes"}, "the polarisation that reverses by the layered hexagonal structure, in μC/cm²": {"r²SCAN+rVV10": -11.8, "r²SCAN": -11.7, "PBEsol": -11.5, "LDA": -12.0, "methods_agree_on_the_sign": "yes"}}, "r²SCAN+rVV10_structure_at_the_top_by_the_layered_hexagonal_structure": {"cell_A": [[10.321, 0.0, 0.0], [0.0, 11.918, 0.0], [0.0, 0.0, 9.404]], "fractional_positions": {"Ga": "0.9972 0.0022 0.9768; 0.1575 0.2549 0.9683; 0.0009 0.1653 0.2265; 0.1615 0.4116 0.2182; 0.9952 0.9983 0.4636; 0.1597 0.2516 0.4722; 0.9928 0.1663 0.7145; 0.1461 0.4144 0.7204; 0.9985 0.4995 0.9687; 0.9986 0.6664 0.2302; 0.1647 0.9225 0.2231; 0.9947 0.5006 0.4718; 0.1554 0.7520 0.4752; 0.9901 0.6654 0.7112; 0.1592 0.9201 0.7177; 0.3306 0.1721 0.2243; 0.5006 0.4129 0.2241; 0.5044 0.2501 0.4787; 0.3261 0.4957 0.9597; 0.5096 0.7391 0.9511; 0.5016 0.9183 0.2146; 0.5148 0.7505 0.4896; 0.5072 0.9122 0.7272; 0.8399 0.2511 0.9683; 0.6663 0.1643 0.2251; 0.6719 0.9959 0.4702; 0.8320 0.2439 0.4730; 0.6762 0.1612 0.7198; 0.8396 0.4133 0.7182; 0.6733 0.5018 0.9555; 0.8386 0.7499 0.9669; 0.8356 0.9211 0.2169; 0.6741 0.5006 0.4852; 0.8376 0.7570 0.4725; 0.6873 0.6708 0.7186; 0.8392 0.9197 0.7232", "Sn": "0.1540 0.7508 0.9651; 0.5026 0.2589 0.9641; 0.3336 0.6653 0.2211; 0.3256 0.4932 0.4810; 0.8338 0.4120 0.2221; 0.6715 0.6681 0.2214", "Ca": "0.3345 0.0007 0.9715; 0.3377 0.9971 0.4694; 0.3246 0.1655 0.7166; 0.5056 0.4221 0.7181; 0.3291 0.6771 0.7175; 0.6717 0.9995 0.9707", "N": "0.9965 0.0048 0.2200; 0.1583 0.2501 0.2179; 0.9993 0.1632 0.4700; 0.1489 0.4142 0.4552; 0.0001 0.0048 0.7193; 0.1374 0.2601 0.7218; 0.9961 0.1673 0.9701; 0.1612 0.4214 0.9820; 0.0024 0.5045 0.2218; 0.1590 0.7480 0.2077; 0.9980 0.6633 0.4684; 0.1444 0.9057 0.4489; 0.9927 0.5029 0.7173; 0.1364 0.7598 0.7304; 0.9875 0.6567 0.9717; 0.1482 0.9163 0.9907; 0.3366 0.0028 0.2202; 0.5032 0.2515 0.2116; 0.3324 0.1939 0.4560; 0.5124 0.4178 0.4623; 0.3314 0.9717 0.7171; 0.5224 0.2396 0.7297; 0.3237 0.1909 0.9834; 0.4990 0.4349 0.9782; 0.3317 0.4901 0.2341; 0.5016 0.7532 0.2246; 0.3295 0.6739 0.4595; 0.5239 0.9043 0.4710; 0.3035 0.4894 0.7065; 0.5297 0.7467 0.7157; 0.3357 0.6580 0.9797; 0.5039 0.8900 0.9687; 0.6691 0.9989 0.2297; 0.8357 0.2419 0.2344; 0.6648 0.1652 0.4595; 0.8329 0.4153 0.4616; 0.6754 0.0003 0.7104; 0.8324 0.2518 0.7061; 0.6785 0.1858 0.9838; 0.8377 0.4151 0.9781; 0.6619 0.4958 0.2135; 0.8433 0.7558 0.2300; 0.6759 0.6617 0.4577; 0.8361 0.9177 0.4698; 0.6957 0.5123 0.7253; 0.8387 0.7558 0.7085; 0.6774 0.6634 0.9816; 0.8526 0.9043 0.9688"}}, "run_times": ["one route's r²SCAN+rVV10 relaxations and elastic bands in our DFT code, with starts and steps from PET-MAD (96 atoms): 784 s on 8 vCPUs (AMD EPYC 9755).", "a search for paths with PET-MAD, and its r²SCAN+rVV10 saddles in our DFT code, 2 runs (96 atoms): 1,765 to 7,191 s each on 16 vCPUs (Intel Xeon 6975P-C, Intel Xeon Platinum 8375C).", "r²SCAN+rVV10 single points in our DFT code, with a search for lower electronic states and Bader charges (96 atoms): 902 s on 8 vCPUs (AMD EPYC 9755).", "the phases, bands and saddle relaxed again in r²SCAN, in our DFT code, with steps from PET-MAD (96 atoms): 850 s on 8 vCPUs (AMD EPYC 9755).", "r²SCAN single points in our DFT code, with a search for lower electronic states (96 atoms): 151 s on 8 vCPUs (AMD EPYC 9755).", "the phases, bands and saddle relaxed again in PBEsol, in our DFT code, with steps from PET-MAD (96 atoms): 574 s on 8 vCPUs (AMD EPYC 9755).", "PBEsol single points in our DFT code, with a search for lower electronic states (96 atoms): 826 s on 8 vCPUs (AMD EPYC 9755).", "the phases, bands and saddle relaxed again in LDA, in our DFT code, with steps from PET-MAD (96 atoms): 500 s on 8 vCPUs (AMD EPYC 9755).", "LDA single points in our DFT code, with a search for lower electronic states (96 atoms): 378 s on 8 vCPUs (AMD EPYC 9755).", "HSE06 single points in our DFT code, with a search for lower electronic states (96 atoms): 150 s on one H100.", "r²SCAN+rVV10 single points in our DFT code, with a search for lower electronic states and Berry phases (96 atoms): 226 s on 8 vCPUs (AMD EPYC 9755).", "r²SCAN single points in our DFT code, with a search for lower electronic states and Berry phases (96 atoms): 229 s on 8 vCPUs (AMD EPYC 9755).", "PBEsol single points in our DFT code, with a search for lower electronic states and Berry phases (96 atoms): 202 s on 8 vCPUs (AMD EPYC 9755).", "LDA single points in our DFT code, with a search for lower electronic states and Berry phases (96 atoms): 190 s on 8 vCPUs (AMD EPYC 9755)."]}